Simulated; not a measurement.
{"property": "core-level binding energies and their shifts (XPS)", "surface": "Ge(100)-(2×1), with one OH and one H on each dimer, and every OH on the same side of the row", "species": "What this step leaves on the surface.", "step": "First ligand exchange, on Ge(100)-(2×1), with one OH and one H on each dimer, and every OH on the same side of the row: MgCp₂ binds at O–H and loses Cp as CpH", "equation": "O–H* + MgCp₂ → O–Mg(C₅H₅)* + CpH", "notation": "A star marks what is bound to the surface. Cp is cyclopentadienyl.", "molecules": ["MgCp₂, bis(cyclopentadienyl)magnesium", "CpH, cyclopentadiene"], "structure_from": "r²SCAN+rVV10 in our DFT code relaxed it, after a search with a learned potential. In that functional the step's energy is -0.72 eV, where a negative one is downhill. That doesn't show that the step occurs, and the product may have lower forms.", "series": ["Core levels after a step on several surfaces: MgCp₂ binds at X–H and loses Cp as CpH, changing the surface"], "slab": "The slab was cut from the bulk crystal, with 7 atomic layers and an H-capped back. The lowest 2 layers and their H are held. The best arrangements from annealing with the learned potential PET-MAD-S were at most 0.01 eV lower in DFT. Here its cell has 56 Ge, 4 O, 28 H, Mg and 5 C in all, on 1.28 nm², which makes 0.78 of the added species per nm².", "definition": "A binding energy is the energy that takes one electron out of that atom's core shell, with the other electrons relaxed and the nuclei held, as in the main line of an X-ray photoelectron spectrum (XPS). It counts from the clean face's vacuum level, with the substrate's own lines held where they are on the clean face, as spectra are aligned in practice. A measured spectrum counts from the sample's Fermi level, and so lies several eV lower, so it's the distances between the lines here, the substrate's included, that compare with one. A shift is this line less the other, so that a positive one is a higher binding energy. Its initial-state part is the change in the depth of the shell's Kohn–Sham level without a hole, and its final-state part is the rest, which is negative where the hole is better screened. Satellites, multiplets and vibrations are left out.", "method": "Plane-wave PAW DFT in VASP 6.6.1, in r²SCAN, HSE06 and PBEsol, all on that one structure, with a cutoff of 450 eV, real-space projectors, Gaussian smearing of 0.05 eV, a shifted 2×2 mesh, and the Coulomb kernel cut off across the vacuum. The PAW files are Ge_d, O, H, Mg_GW and C. Each energy is the difference of two self-consistent total energies, with and without the hole (ΔSCF). The hole is spherical and has no spin, and the rest of the core is frozen. The runs have no spin. The electron leaves the slab. Our own classical correction turns the thin slab, with a hole in every cell, into a thick solid with one hole. It treats the hole as a charge in a layered dielectric (after Komsa and Pasquarello, Phys. Rev. Lett. 110, 095505, 2013), whose permittivity is the slab's own answer to a field in r²SCAN. With a hole the bands' fillings are held, with few or no empty bands, so VASP's warnings of too few bands and of their order are expected. The energy is minimised until a step gains under 3 meV, or for at most 16 steps (twice, if those still gain over 30), in PBEsol from the ground state's orbitals, and then in each other functional from the last one's. That aims at the state which grows out of the ground state, though where the hole pulls an empty level down, electrons can drift into it. Ge's 3d shell is in the valence, so a hole in its 3p shell stands in for one in 3d. HSE06 took one point of that mesh, plus r²SCAN's change from there to the whole mesh. Charges are Bader's, from critic2, and count the hole's own. They're only a rough guide to a shift, since a hole makes its atom's basin swell, and the border between two atoms of one element moves easily. So a species' gain of Bader electrons overstates what the hole draws from the slab, most of all where its atom is bonded to the surface. A bond here is a distance within about 0.4 Å of the sum of two covalent radii.", "scale": "The calculation gives only differences, so each functional is made to match one measured line of each element, which no shift depends on: Mg 2p3/2 at 49.5 eV from the Fermi level in magnesium (as given by the X-Ray Data Booklet), with HSE06 made to match r²SCAN on MgCp2 gas instead; C 1s at 290.84 eV in CH4 gas (as given by Wang and Chong, 2025); O 1s at 539.9 eV in H2O gas (as given by Ozaki et al., 2016); Ge 3d5/2 at 36.85 eV in GeH4 gas (our estimate from the unresolved doublet's 36.9 eV in Perry and Jolly, 1973, on a later calibration). ", "known_errors": "Our lab check was on bare and ended faces of Si, Ge, diamond and SiC, small organic molecules on Si and Ge, and bare III–V faces. r²SCAN missed 31 measured shifts between two lines of one element in one sample by 0.12 eV on average, or 25% of their mean size (HSE06 by 0.12 eV and PBEsol by 0.14 eV), and by 0.6 at most, and had the right sign in 24 of the 25 of 0.2 eV or more. It missed 6 distances between lines of unlike elements by 0.17 eV on average, or 0.06% (HSE06 by 0.16 eV and PBEsol by 0.24 eV), and by 0.3 at most. In a change of those from one species or surface to another it missed by 0.23 eV, or 25% of the changes' mean size. That met our own marks. It had no case like this one, with such a species on this sort of substrate, so these values' errors may be larger. The scale of Mg is set in a metallic crystal, and carries over to other materials less well. On such scales r²SCAN's binding energies of gases were off from measurements by -0.1 to +0.1 eV for Sn, -1.2 to -0.3 eV for Ti, -1.1 to -0.3 eV for Cr, +0.3 to +0.4 eV for Fe and +0.2 to +0.9 eV for Co (at most 0.3%), and no other element was tested. A distance between such a line and another element's has that error too, and shifts between like compounds should be surer. On the molecules by which we chose the PAW files, r²SCAN's shifts differed on average from those of all-electron PySCF, whose whole core relaxes, by 0.29 eV for Mg (12%; 4 molecules; 0.07 eV in the final-state part alone), 0.05 eV for C (1%; 10 molecules; 0.03 eV in the final-state part alone), 0.03 eV for O (2%; 8 molecules; 0.05 eV in the final-state part alone) and 0.04 eV for Ge (1%; 5 molecules; 0.10 eV in the final-state part alone). In tests on a few insulators and semiconductors, a line moved by 0.03 eV on average and 0.16 at most with the holes twice as far apart, at the same coverage (21 holes, in PBEsol); by 0.03 eV on average and 0.10 at most with a thicker slab (9 holes, in PBEsol); by 0.01 eV on average and 0.08 at most with a finer k-mesh (15 holes, in PBEsol); by 0.03 eV on average and 0.13 at most with a cutoff of 600 eV and exact projectors (9 holes, in r²SCAN). No shift of a surface species from a free molecule was checked against measurements, and such a one also has the error of the face's vacuum level. The lines are for this coverage, and include the field of the species in the other cells. In three PBEsol tests outside metals, a quarter of the coverage moved a line by 0.14 to 0.37 eV, or 14 to 27% of the species' change to the vacuum level. A line also depends on its structure: bonds 0.02 Å shorter moved one molecule's Hf 4f by 0.22 eV.", "substrate": {"about": "Its own lines are of a hole on one atom near the clean slab's middle, which is only 6 Å under its outermost atoms, moved by their initial-state shifts to the mean of that element's atoms there.", "binding_energy_eV": {"Ge 3d5/2": {"r²SCAN": 33.84, "HSE06": 33.95, "PBEsol": 33.87}}, "standard_deviation_of_those_atoms'_levels_in_r²SCAN_eV": {"Ge": 0.11}, "electronic_permittivity_in_the_slab's_middle_in_r²SCAN": 13.8, "change_of_the_vacuum_level_from_the_clean_face's_in_r²SCAN_eV": 0.2}, "lines": [{"line": "Mg 2p3/2", "atom": "Mg1", "which_is": "Mg in C5H5Mg, bonded to 5 C, and to 2 O of the surface", "atoms_like_it_with_itself": 1, "bond_lengths_ang": {"C": [2.33, 2.33, 2.35, 2.37, 2.39], "surface O": [1.88, 2.04]}, "height_over_the_clean_face's_outermost_heavy_atom_ang": 0.9, "binding_energy_eV": {"r²SCAN": 55.09, "HSE06": 55.15, "PBEsol": 54.92}, "shifts": [{"from": "free MgCp2's Mg bonded to 10 C", "eV": {"r²SCAN": -1.57, "HSE06": -1.51, "PBEsol": -1.58}, "initial-state_part_in_r²SCAN_eV": -0.44, "final-state_part_in_r²SCAN_eV": -1.13}], "in_r²SCAN": {"bader_charge_without_and_with_the_hole_e": [1.67, 2.2], "species'_gain_of_bader_electrons_with_the_hole": 0.22, "correction_for_the_hole's_images_already_included_eV": 2.91}}, {"line": "C 1s", "atom": "C2", "which_is": "C in C5H5Mg, bonded to H, 2 C and Mg", "atoms_like_it_with_itself": 5, "bond_lengths_ang": {"H": [1.08], "C": [1.42, 1.42], "Mg": [2.35]}, "height_over_the_clean_face's_outermost_heavy_atom_ang": 1.8, "binding_energy_eV": {"r²SCAN": 288.62, "HSE06": 288.66, "PBEsol": 288.7}, "shifts": [{"from": "free MgCp2's C bonded to H, 2 C and Mg", "eV": {"r²SCAN": -1.36, "HSE06": -1.35, "PBEsol": -1.38}, "initial-state_part_in_r²SCAN_eV": -0.16, "final-state_part_in_r²SCAN_eV": -1.2}], "in_r²SCAN": {"bader_charge_without_and_with_the_hole_e": [-0.21, -1.28], "species'_gain_of_bader_electrons_with_the_hole": 0.08, "range_of_the_like_atoms'_initial-state_shifts_from_this_one_eV": [-0.04, 0.04], "correction_for_the_hole's_images_already_included_eV": 3.1}}, {"line": "O 1s", "atom": "O3", "which_is": "surface O bonded to H and Ge, and to Mg of the species", "atoms_like_it_with_itself": 1, "bond_lengths_ang": {"H": [0.96], "Ge": [1.88], "species Mg": [2.04]}, "height_over_the_clean_face's_outermost_heavy_atom_ang": -0.1, "binding_energy_eV": {"r²SCAN": 537.04, "HSE06": 537.01, "PBEsol": 536.98}, "in_r²SCAN": {"bader_charge_without_and_with_the_hole_e": [-1.33, -0.85], "correction_for_the_hole's_images_already_included_eV": 2.59}}, {"line": "O 1s", "atom": "O4", "which_is": "surface O bonded to Ge, and to Mg of the species", "atoms_like_it_with_itself": 1, "bond_lengths_ang": {"Ge": [1.72], "species Mg": [1.88]}, "height_over_the_clean_face's_outermost_heavy_atom_ang": 0.0, "binding_energy_eV": {"r²SCAN": 533.79, "HSE06": 533.71, "PBEsol": 533.91}, "in_r²SCAN": {"bader_charge_without_and_with_the_hole_e": [-1.34, -0.8], "correction_for_the_hole's_images_already_included_eV": 2.54}}], "agreement_of_the_functionals": {"shifts_whose_sign_they_agree_on": 2, "shifts_whose_sign_they_disagree_on": 0, "their_mean_span": "0.05 eV, or 3% of the shifts' mean size"}, "clean_face's_top_atoms'_binding_energies_in_r²SCAN_eV": ["O bonded to H and Ge, 0.0 Å deep: 536.06"], "structure": {"about": "In Å, with z along the outward normal. The atoms with lines are numbered, and the rest of the species and the slab's nearest atoms follow.", "cell_ang": [[11.313, 0.0, 0.0], [0.0, 11.313, 0.0], [0.0, 0.0, 25.0]], "atoms": ["Mg1 0.00 0.00 0.00", "C2 -1.66 1.41 0.88", "O3 -0.71 -1.65 -0.96", "O4 1.56 0.56 -0.88", "C -0.44 1.67 1.56", "C -0.09 0.50 2.28", "C -1.10 -0.48 2.04", "C -2.07 0.09 1.19", "H 0.12 2.58 1.53", "H 0.78 0.37 2.91", "H -1.14 -1.47 2.48", "H -2.98 -0.38 0.84", "H -2.20 2.12 0.27", "H -1.41 -2.09 -0.48", "Ge 2.24 0.35 -2.46", "Ge -0.44 -2.38 -2.67", "H -1.18 3.94 -1.08", "H -4.04 1.10 -1.08", "Ge 0.49 -0.52 -3.93", "Ge 4.08 -1.37 -2.51"]}, "run_times": ["the ground state of a slab in VASP, in PBEsol and then r²SCAN, with its answer to a field (94 atoms): 1,071 s on 16 vCPUs (Intel Xeon).", "the ground state of a slab in VASP, in PBEsol and then r²SCAN and then HSE06 (94 atoms): 2,486 s on 16 vCPUs (Intel Xeon).", "a core hole of a slab in VASP, in PBEsol and then r²SCAN, 4 runs (94 atoms): 677 to 1,124 s each on 16 vCPUs (AMD EPYC, Intel Xeon).", "a core hole of a slab in VASP, in PBEsol and then r²SCAN and then HSE06, 4 runs (94 atoms): 1,128 to 2,345 s each on 16 vCPUs (AMD EPYC, Intel Xeon)."]}